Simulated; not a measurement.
{"formula": "NiRhGa2", "space_group": "P4/mmm", "property": "electric field gradients and quadrupole couplings", "method": {"name": "r²SCAN", "program": "our DFT code", "known_error": "In our tests on 74 crystals, 83 quadrupole couplings of various elements lay typically 10% from the measured ones, and within 25% four times in five, though small ones can be far off."}, "notes": ["The gradients are for atoms at rest. Vzz is the tensor's principal value of largest size. A coupling is the size of eQVzz/h, for the isotope's tabulated quadrupole moment Q (Stone, IAEA, INDC(NDS)-0833, 2021).", "The gradient at Ni is less sure than the known error says. In our repeats of gradients over 0.3 × 10²¹ V/m² that passed our other checks, our DFT code's and VASP's sizes differed by over a quarter at 17 of 48 sites of Ni and 12 of 44 of Ir, against 4% of all others."], "caution": "Some of these results are doubtful; see the notes after them.", "values": {"sites": {"Ni": {"Vzz_1e21_V_per_m2": 1.37, "asymmetry": 0.0, "isotope": "61Ni", "quadrupole_coupling_size_MHz": 5.37, "highest_NQR_line_MHz": 2.69}, "Rh": {"Vzz_1e21_V_per_m2": 4.39, "asymmetry": 0.0}, "Ga": {"Vzz_1e21_V_per_m2": -3.04, "asymmetry": 0.95, "Vzz_axis": "along c", "isotope": "69Ga", "quadrupole_coupling_size_MHz": 12.6, "highest_NQR_line_MHz": 7.17}}}, "structure": {"cell": {"a": 3.921, "c": 3.347}, "sites": [["Ni", "1a", 0, 0, 0], ["Rh", "1c", 0.5, 0.5, 0], ["Ga", "2e", 0, 0.5, 0.5]], "relaxed_in": "r²SCAN", "starting_structure": "a calculated one from the Alexandria database"}, "ground_state": {"method": "r²SCAN", "program": "our DFT code", "energy_above_hull_meV_per_atom": 66, "magnetic_order": "none"}, "notes_on_the_results": {"notes": ["By Löwdin's projections, Ga's p orbital along the axis of Vzz holds 0.83 electrons, and the two across it 0.74 each on average. These counts move charge from anions to cations, so they compare only between sites with like neighbours, and to about 0.03 electron. In our tests an imbalance of under 0.2 electron followed the gradient poorly.", "At Ni and Rh, a coarser mesh of k-points may change the gradient by up to a quarter, or by 0.04 × 10²¹ V/m² where it is small.", "Where the asymmetry is near 1, Vzz's sign and axis say little."]}, "run_times": {"this_property": ["Our DFT code, r²SCAN single point with electric field gradients (4 atoms, 19,200 k-points): 39 s on 16 vCPUs (Intel Xeon).", "Our DFT code, r²SCAN single point with electric field gradients (4 atoms, 7,650 k-points): 48 s on 4 vCPUs (Intel Xeon).", "Our DFT code, r²SCAN single point (4 atoms, 4,056 k-points): 36 s on 4 vCPUs (Intel Xeon).", "Together these used 16 vCPU-minutes."]}}